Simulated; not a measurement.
{"material": "amorphous Si₇₇La₂₃ oxynitride with 61% N", "family": "silicate glasses and oxynitrides", "design": {"base": "Si", "second": "La", "second_percent": 23, "third": null, "third_percent": 0, "fourth": null, "fourth_percent": 0, "nitrogen": 61}, "nominal_atomic_percent": {"La": 9.41, "N": 36.05, "O": 23.05, "Si": 31.5}, "method": "One cell of this glass, which learned potentials quenched from the melt and DFT then relaxed. One cell's values scatter about the glass's. Springs kept the hot anions from pairing. So fast a quench leaves more disorder than a real glass has, and the composition may really crystallise or unmix. VASP then calculated the cells in r²SCAN+rVV10 at one k-point, without spin. A cell counts as relaxed if no force is over 0.15 eV/Å. A learned potential proposes how the ions follow a strain or a field, and directions in which it slides are pinned. That can leave one cell's modulus a fifth too high. The moduli are Voigt's averages, an upper bound. Neighbours are counted within 1.32 times the cation's usual distance to its three nearest anions, and their means are over the cations. The mean bond length averages each kind of bond's median. The formation energy is from the elements' crystals and molecules, whose runs had their own cutoff and k-meshes, with no correction. The electrons' responses are plain r²SCAN's. The spectrum is of independent electrons on a finer mesh, with the empty bands raised by HSE06's shift. Tauc's line is fitted where α is 30,000 to 200,000 per cm, and no gap is given where it ends well below the cells' lowest transitions. The index is at 633 nm, from ε∞ in a finite field, with that spectrum's dispersion.", "check_against_measurements": {"summary": "Against measurements on dense films and bulk glasses of oxides and oxynitrides, this method's mean error, and its root-mean-square error in a change, were: density 1% low and 5% (45 cases); Young's modulus 18% low and 21% (29 cases); index 1% high and 3% (34 cases); dielectric constant κ 3% low and 37% (76 cases); Tauc gap 13% low and 23% (31 cases, and 1 with no value). Over amorphous materials of all sorts, they were 1% high and 2% for 50 bond lengths, and 1% high and 13% for 53 coordination numbers. No formation energy or thermal conductivity was compared.", "properties": {"density": {"bar": "met", "least_change_taken_as_resolved": "12%"}, "Young's modulus": {"bar": "missed, with an error in a change of 21% (23% among films), against a bar of 11% and 64% for predicting no change", "least_change_taken_as_resolved": "26%"}, "refractive index": {"bar": "missed, with an error in a change of 4.1% among films, against a bar of 3.5% and 19% for predicting no change", "least_change_taken_as_resolved": "7%"}, "dielectric constant κ": {"bar": "missed, with an error in a change of 37% (45% among films), against a bar of 15% and 90% for predicting no change", "least_change_taken_as_resolved": "45%"}, "Tauc gap": {"bar": "missed, with an error in a change of 23%, against a bar of 9% and 39% for predicting no change", "least_change_taken_as_resolved": "26%"}, "mean bond length": {"bar": "missed, with an error in a change of 2.7% among films, against a bar of 2% and 22% for predicting no change", "least_change_taken_as_resolved": "4%"}, "mean coordination number": {"bar": "missed, with an error in a change of 13% (15% among films), against a bar of 10% and 69% for predicting no change", "least_change_taken_as_resolved": "17%"}}}, "atoms_in_the_cell": {"La": 10, "N": 36, "O": 23, "Si": 31}, "density_g_per_cm3": 4.094, "youngs_modulus_gpa": 146.413, "mean_coordination": 4.902, "mean_bond_length_angstrom": 2.07, "formation_energy_ev_per_atom": -2.022, "static_dielectric_constant": 14.521, "refractive_index": 2.008, "tauc_gap_ev": 4.659, "bulk_modulus_gpa": 96.437, "shear_modulus_gpa": 58.708, "electronic_dielectric_constant": 3.923, "hse06_gap_between_levels_at_gamma_ev": 4.658, "failures": [], "structure_from_the_learned_potential": {"cubic_cell_side_angstrom": 10.837, "positions_angstrom": {"La": [[5.774, 7.848, 4.177], [6.991, 1.227, 5.651], [7.367, 5.173, 7.309], [10.206, 2.356, 7.652], [2.279, 9.672, 2.824], [8.683, 8.51, 9.825], [2.141, 5.145, 0.594], [10.214, 7.029, 3.891], [3.998, 9.763, 10.628], [3.689, 3.276, 4.52]], "N": [[2.466, 0.162, 9.207], [2.399, 4.68, 6.655], [10.708, 6.995, 10.65], [10.614, 8.712, 2.175], [3.935, 5.336, 2.812], [1.558, 2.813, 8.732], [9.541, 6.798, 8.168], [3.94, 0.628, 1.638], [5.003, 5.138, 0.204], [7.041, 1.71, 10.408], [0.803, 10.625, 4.505], [6.518, 7.642, 6.582], [3.64, 7.274, 7.179], [6.534, 9.869, 10.247], [8.915, 10.444, 0.701], [1.567, 5.288, 4.107], [10.639, 4.178, 5.942], [0.987, 8.665, 7.917], [0.654, 0.882, 1.236], [6.085, 3.766, 8.857], [3.582, 4.882, 8.803], [6.748, 0.821, 1.899], [0.899, 6.997, 6.12], [3.822, 2.572, 10.34], [8.207, 3.442, 1.077], [7.945, 8.255, 2.48], [9.073, 4.135, 3.655], [1.637, 6.856, 2.019], [2.455, 2.989, 1.968], [10.717, 3.715, 1.178], [7.864, 9.717, 7.891], [9.5, 4.433, 9.467], [6.696, 5.562, 2.629], [5.934, 0.952, 7.98], [9.487, 1.712, 5.306], [5.332, 3.114, 1.775]], "O": [[5.018, 9.666, 3.057], [0.776, 0.336, 7.185], [9.8, 1.827, 10.155], [9.193, 10.699, 3.347], [5.036, 9.31, 8.233], [5.754, 6.824, 8.922], [5.164, 1.302, 4.095], [10.67, 10.381, 9.616], [4.552, 7.67, 0.404], [7.216, 9.714, 5.182], [2.646, 1.494, 5.621], [9.382, 8.371, 6.09], [2.633, 9.565, 6.054], [9.174, 5.942, 1.832], [7.938, 2.564, 7.646], [5.075, 5.101, 6.34], [6.706, 3.676, 4.86], [7.148, 6.822, 0.239], [3.24, 7.677, 4.042], [0.151, 2.28, 3.484], [1.847, 8.982, 0.501], [1.07, 5.473, 8.923], [7.943, 6.128, 4.902]], "Si": [[1.116, 5.259, 5.695], [2.04, 4.333, 8.298], [7.275, 0.186, 0.368], [5.263, 0.402, 2.731], [7.719, 6.738, 1.791], [10.334, 0.471, 0.139], [2.182, 8.123, 6.739], [7.765, 8.854, 6.447], [2.649, 6.338, 3.308], [10.363, 5.904, 9.388], [10.058, 3.207, 4.685], [6.726, 2.223, 8.767], [1.084, 10.258, 8.55], [0.864, 2.399, 1.895], [5.558, 6.678, 10.553], [5.235, 4.848, 1.907], [1.779, 0.167, 5.828], [3.822, 2.261, 1.253], [7.499, 4.817, 4.07], [2.651, 1.78, 9.373], [10.515, 7.711, 7.159], [9.322, 4.305, 2.023], [9.498, 3.342, 10.706], [9.124, 9.51, 2.204], [3.807, 5.537, 7.182], [4.722, 4.011, 9.729], [10.299, 0.703, 4.18], [6.388, 10.284, 8.556], [0.713, 7.877, 0.981], [5.241, 7.816, 7.649], [6.814, 2.426, 1.14]]}}, "structure_relaxed_by_dft": {"cubic_cell_side_angstrom": 10.83, "positions_angstrom": {"La": [[5.744, 7.825, 4.183], [6.981, 1.214, 5.654], [7.362, 5.141, 7.284], [10.195, 2.335, 7.66], [2.285, 9.669, 2.839], [8.694, 8.52, 9.831], [2.129, 5.158, 0.568], [10.209, 7.035, 3.886], [4.015, 9.767, 10.633], [3.631, 3.302, 4.51]], "N": [[2.484, 0.149, 9.197], [2.389, 4.663, 6.659], [10.713, 6.984, 10.64], [10.602, 8.72, 2.167], [3.949, 5.372, 2.813], [1.554, 2.802, 8.75], [9.527, 6.807, 8.162], [3.924, 0.633, 1.662], [5.014, 5.13, 0.207], [7.032, 1.726, 10.407], [0.789, 10.596, 4.499], [6.527, 7.616, 6.571], [3.646, 7.261, 7.157], [6.538, 9.866, 10.232], [8.91, 10.45, 0.693], [1.599, 5.229, 4.121], [10.616, 4.178, 5.955], [1.005, 8.654, 7.908], [0.658, 0.889, 1.231], [6.072, 3.761, 8.831], [3.57, 4.876, 8.809], [6.725, 0.813, 1.893], [0.899, 6.985, 6.109], [3.828, 2.57, 10.344], [8.202, 3.437, 1.088], [7.933, 8.261, 2.456], [9.102, 4.152, 3.645], [1.594, 6.836, 2.048], [2.453, 3.012, 1.968], [10.715, 3.716, 1.159], [7.856, 9.702, 7.874], [9.473, 4.43, 9.445], [6.701, 5.558, 2.635], [5.916, 0.948, 7.982], [9.487, 1.712, 5.297], [5.322, 3.117, 1.794]], "O": [[4.992, 9.653, 3.073], [0.775, 0.332, 7.184], [9.785, 1.829, 10.142], [9.174, 10.713, 3.33], [5.034, 9.291, 8.226], [5.743, 6.801, 8.907], [5.167, 1.309, 4.108], [10.671, 10.382, 9.605], [4.559, 7.675, 0.395], [7.203, 9.697, 5.168], [2.613, 1.503, 5.604], [9.387, 8.373, 6.073], [2.639, 9.57, 6.047], [9.166, 5.946, 1.812], [7.935, 2.544, 7.644], [5.059, 5.087, 6.325], [6.802, 3.709, 4.93], [7.145, 6.813, 0.231], [3.189, 7.672, 4.069], [0.166, 2.281, 3.477], [1.86, 8.958, 0.506], [1.049, 5.45, 8.915], [7.979, 6.177, 4.863]], "Si": [[1.108, 5.245, 5.7], [2.033, 4.317, 8.299], [7.267, 0.194, 0.362], [5.255, 0.4, 2.745], [7.71, 6.74, 1.79], [10.325, 0.476, 0.136], [2.189, 8.112, 6.717], [7.765, 8.833, 6.434], [2.634, 6.321, 3.318], [10.343, 5.9, 9.38], [10.063, 3.209, 4.684], [6.713, 2.219, 8.761], [1.101, 10.241, 8.548], [0.868, 2.409, 1.882], [5.559, 6.666, 10.537], [5.234, 4.848, 1.913], [1.764, 0.161, 5.819], [3.816, 2.266, 1.266], [7.536, 4.842, 4.068], [2.658, 1.768, 9.371], [10.515, 7.71, 7.151], [9.328, 4.308, 2.011], [9.471, 3.344, 10.689], [9.106, 9.514, 2.196], [3.796, 5.521, 7.182], [4.721, 4.008, 9.725], [10.289, 0.701, 4.172], [6.385, 10.274, 8.545], [0.707, 7.87, 0.99], [5.244, 7.799, 7.633], [6.802, 2.427, 1.153]]}}, "run_times": ["melt and quench on the learned potential PET-MAD-S 1.6 (with VASP's single points, to correct its pressure), 6 runs (98 to 100 atoms): 3,878 to 4,381 s each on 4 vCPUs (Intel Xeon).", "r²SCAN+rVV10 relaxation in VASP, 6 runs (98 to 100 atoms): 335 to 613 s each on 16 vCPUs (AMD EPYC, Intel Xeon).", "r²SCAN response to a field in VASP, 4 runs (98 to 100 atoms): 2,148 to 2,619 s each on 16 vCPUs (AMD EPYC).", "r²SCAN+rVV10 force constants in VASP, 4 runs (98 to 100 atoms): 523 to 954 s each on 16 vCPUs (AMD EPYC).", "r²SCAN+rVV10 elastic constants in VASP, 6 runs (98 to 100 atoms): 853 to 1,422 s each on 16 vCPUs (AMD EPYC, Intel Xeon).", "HSE06 levels in VASP, 4 runs (98 to 100 atoms): 208 to 302 s each on 16 vCPUs (AMD EPYC, Intel Xeon).", "r²SCAN optical spectrum in VASP, 4 runs (98 to 100 atoms): 450 to 960 s each on 16 vCPUs (AMD EPYC, Intel Xeon)."]}